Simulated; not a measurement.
{"formula": "Sc6RhAl5", "space_group": "Cmmm", "property": "electric field gradients and quadrupole couplings", "method": {"name": "r²SCAN", "program": "dft", "known_error": "In our tests on 74 crystals, 83 quadrupole couplings of various elements lay typically 10% from the measured ones, and within 25% four times in five, though small ones can be far off."}, "notes": ["The gradients are for atoms at rest. Vzz is the tensor's principal value of largest size. A coupling is the size of eQVzz/h, for the isotope's tabulated quadrupole moment Q (Stone, IAEA, INDC(NDS)-0833, 2021). A site's number counts its element's sites in the structure's order."], "caution": "Some of these results are doubtful; see the notes after them.", "values": {"sites": {"Sc1": {"Vzz_1e21_V_per_m2": -2.0, "asymmetry": 0.13, "isotope": "45Sc", "quadrupole_coupling_size_MHz": 10.7, "highest_NQR_line_MHz": 2.28}, "Sc2": {"Vzz_1e21_V_per_m2": -1.49, "asymmetry": 0.07, "isotope": "45Sc", "quadrupole_coupling_size_MHz": 7.91, "highest_NQR_line_MHz": 1.69}, "Rh": {"Vzz_1e21_V_per_m2": -2.68, "asymmetry": 0.17}, "Al1": {"Vzz_1e21_V_per_m2": 0.16, "asymmetry": 0.93, "Vzz_axis": "along c", "isotope": "27Al", "quadrupole_coupling_size_MHz": 0.574, "highest_NQR_line_MHz": 0.154}, "Al2": {"Vzz_1e21_V_per_m2": 0.18, "asymmetry": 0.49, "Vzz_axis": "along c", "isotope": "27Al", "quadrupole_coupling_size_MHz": 0.643, "highest_NQR_line_MHz": 0.185}, "Al3": {"Vzz_1e21_V_per_m2": -0.08, "asymmetry": 0.81, "Vzz_axis": "along c", "isotope": "27Al", "quadrupole_coupling_size_MHz": 0.286, "highest_NQR_line_MHz": 0.078}}}, "structure": {"cell": {"a": 4.756, "b": 14.252, "c": 6.651}, "sites": [["Sc", "4k", 0, 0, 0.2452], ["Sc", "8n", 0, 0.3376, 0.2449], ["Rh", "2b", 0.5, 0, 0], ["Al", "2c", 0.5, 0, 0.5], ["Al", "4i", 0, 0.1676, 0], ["Al", "4j", 0, 0.1706, 0.5]], "relaxed_in": "r²SCAN", "starting_structure": "a calculated one from the Alexandria database"}, "ground_state": {"method": "r²SCAN", "program": "dft", "energy_above_hull_meV_per_atom": 41, "magnetic_order": "none"}, "notes_on_the_results": {"notes": ["By Löwdin's projections, Al1's p orbital along the axis of Vzz holds 0.93 electrons, and the two across it 0.85 each on average; Al2's p orbital along the axis of Vzz holds 0.83 electrons, and the two across it 0.88 each on average; Al3's p orbital along the axis of Vzz holds 0.84 electrons, and the two across it 0.85 each on average. These counts move charge from anions to cations, so they compare only between sites with like neighbours, and to about 0.03 electron. In our tests an imbalance of under 0.2 electron followed the gradient poorly.", "At Sc1, Sc2 and Rh, a coarser mesh of k-points may change the gradient by up to a quarter, or by 0.04 × 10²¹ V/m² where it is small.", "Where the asymmetry is near 1, Vzz's sign and axis say little."]}, "run_times": {"this_property": ["r²SCAN single point with electric field gradients (12 atoms, 900 k-points): 14 s on 16 vCPUs (AMD EPYC).", "r²SCAN single point with electric field gradients (12 atoms, 384 k-points): 27 s on 4 vCPUs (AMD EPYC).", "r²SCAN single point (12 atoms, 384 k-points): 34 s on 4 vCPUs (AMD EPYC).", "Together these used 7.8 vCPU-minutes."]}}